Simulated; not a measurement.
{"formula": "Nb6Cr5Fe", "space_group": "Immm", "property": "relaxed structure and formation energy", "method": {"name": "r²SCAN", "program": "dft", "known_error": "On magnetic metals in our tests, it missed measured formation enthalpies by 0.08 eV per atom and volumes by 2% on average. Its competing phases and elements may have used any of our builds. Put on one zero, their energies agreed within 0.13 meV per atom in nine of ten, but about one magnetic run in fifty ended in another state."}, "notes": ["A learned potential took the relaxation's first steps, and DFT finished it. No distortion of lower symmetry was looked for, except any that an order of spins or orbitals brings, so the crystal may be unstable against one.", "The hull is built from a list of measured and predicted phases of these elements, in the same method. Most of those were relaxed by a learned potential and then loosely by DFT, which in a few left the potential's cell as it was.", "In our tests the cohesive energies of 22 transition metals missed by 0.4 eV per atom on average, and a compound carries its elements' errors in proportion.", "The states at the Fermi level are averaged over about 0.1 eV.", "A label such as Nb1 counts that element's sites, in the structure's order.", "The formation energy is relative to bcc Nb, antiferromagnetic bcc Cr and ferromagnetic bcc Fe.", "Our list of phases has no other structure of this formula, so none was compared.", "r²SCAN puts the magnetic metals Cr, Fe and Co too low in energy beside many of their compounds, so one that has been made can seem unstable, most of all where that element is among its competing phases. In our tests, the formation energies of CoSb, Co₂P, Zr₂Co, HfCo₂, FeGe, FeSi and Cr₃Si lay about 0.1 to 0.2 eV per atom above measured ones, but those of Pt's alloys with Cr or Fe (CrPt₃, FePt, FePt₃ and Fe₃Pt) lay about as far below.", "r²SCAN can give a metal moments that are too large, or that the real one lacks, and can choose the wrong order."], "caution": "Some of these results are doubtful; see the notes after them.", "structure": {"cell": {"a": 4.381, "b": 6.188, "c": 13.069}, "sites": [["Nb", "4g", 0, 0.2508, 0], ["Nb", "8l", 0, 0.2496, 0.3337], ["Cr", "2b", 0, 0.5, 0.5], ["Cr", "4i", 0, 0, 0.166], ["Cr", "4j", 0.5, 0, 0.3332], ["Fe", "2c", 0.5, 0.5, 0]], "relaxed_in": "r²SCAN", "before_relaxation": {"source": "a guess, made by putting other elements into a known structure and scaling its cell", "space_group": "Immm", "cell": {"a": 4.325, "b": 6.122, "c": 13.054}, "sites": [["Nb", "4g", 0, 0.2536, 0], ["Nb", "8l", 0, 0.2483, 0.3354], ["Cr", "2b", 0, 0.5, 0.5], ["Cr", "4i", 0, 0, 0.167], ["Cr", "4j", 0.5, 0, 0.3364], ["Fe", "2c", 0.5, 0.5, 0]]}}, "values": {"formation_energy_eV_per_atom": 0.149, "energy_above_hull_meV_per_atom": 154, "cohesive_energy_eV_per_atom": 4.91, "band_gap_eV": 0.0, "states_at_fermi_level_per_eV_per_atom": 0.73, "unenhanced_sommerfeld_coefficient_mJ_per_K2_per_mol_of_atoms": 1.73, "density_g_per_cm3": 8.19, "volume_Å3_per_atom": 14.76, "magnetic_order": "ferrimagnetic", "kind_of_order_is_decided_in_this_method": false, "net_moment_μB_per_formula_unit": 2.77, "dimensions_of_bonding": 3, "is_polar": false, "nearest_neighbours_Å": {"Nb–Cr": 2.67, "Nb–Fe": 2.67}, "neighbours": {"Nb1": "6 Cr (4 at 2.67 and 2 at 2.68 Å), 2 Fe at 2.68 Å and 6 Nb (1 at 3.08, 4 at 3.09 and 1 at 3.10 Å)", "Nb2": "1 Fe at 2.67 Å, 7 Cr (1 at 2.67 and 6 at 2.68 Å) and 6 Nb (3 at 3.09 and 3 at 3.10 Å)", "Cr1": "8 Nb (4 at 2.67 and 4 at 2.68 Å), 4 Cr at 3.08 Å and 2 Fe at 3.09 Å", "Cr2": "8 Nb (2 at 2.67 and 6 at 2.68 Å) and 6 Cr (2 at 3.08 and 4 at 3.09 Å)", "Cr3": "8 Nb (2 at 2.67 and 6 at 2.68 Å), 2 Fe at 3.09 Å and 4 Cr at 3.09 Å", "Fe": "8 Nb (4 at 2.67 and 4 at 2.68 Å) and 6 Cr at 3.09 Å"}, "lowest_mixture_of_other_formulas": [{"formula": "Nb", "share_of_atoms": 0.429}, {"formula": "Cr", "share_of_atoms": 0.417}, {"formula": "Nb6Fe7", "space_group": "R-3m", "share_of_atoms": 0.155, "formation_energy_eV_per_atom": -0.033, "structure_is_from": "the Materials Project"}], "energy_above_that_mixture_meV_per_atom": 154}, "notes_on_the_results": {"notes": ["The magnetic order is undecided, since the lowest states are too close to rank with confidence."]}, "run_times": {"relaxation_and_ground_state": ["The learned potential PET-OMat, first guess at the structure, which DFT may not use (12 atoms): 11 s on 4 vCPUs (AMD EPYC).", "r²SCAN single point, 3 runs (12 atoms, spin-polarised): from 42 s (48 k-points) to 99 s (200 k-points, light settings) on 4 vCPUs (AMD EPYC), summing to 3.2 min.", "r²SCAN single point, 2 runs (24 atoms, 120 k-points, spin-polarised, light settings): 4.6 to 5.9 min each on 16 vCPUs (AMD EPYC).", "r²SCAN relaxation, 7 runs (spin-polarised): from 17 s (12 atoms, 192 k-points, 4 steps) to 58 s (24 atoms, 240 k-points, 5 steps) on 16 vCPUs, summing to 4.1 min.", "r²SCAN single point, 27 runs (12 atoms, light settings): from 11 s (200 k-points) to 78 s (200 k-points, spin-polarised) on 4 vCPUs (AMD EPYC), summing to 17 min.", "r²SCAN single point, 25 runs (spin-polarised): from 12 s (24 atoms, 100 k-points, light settings) to 99 s (24 atoms, 120 k-points, light settings) on 16 vCPUs, summing to 18 min.", "r²SCAN single point with band energies (12 atoms, 480 k-points, bands at 220 k-points, spin-polarised): 77 s on 16 vCPUs (Intel Xeon).", "Together these used 10 vCPU-hours."]}}